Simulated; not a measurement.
{"formula": "EuYSi4N7", "space_group": "P6_3mc", "property": "dielectric response", "method": {"name": "r²SCAN finite displacements for the vibrations and the Born charges, by forces and Berry phases, and HSE06 perturbation theory for the electronic permittivity, at 0 K, in its magnetic order", "program": "dft", "known_error": "In our tests of this method on magnetic insulators in which HSE06 gave a value, most of them with a U, the electronic permittivity was typically 5% from the measured one (12 crystals, whose mean errors reached 10%), and the static one typically 7% (15, many measured at room temperature, whose mean errors reached 21%)."}, "notes": ["Perturbation theory here doesn't take r²SCAN with spin, so the electronic permittivity is HSE06's, on the same structure. In our tests HSE06's electronic permittivity was 5% below the measured one in MnO, but 20 and 51% above it in two compounds of Eu.", "The indices and the reflectance, at normal incidence, hold well below the gap and above the vibrations, and the polarisability is by Clausius and Mossotti's relation. A single permittivity is a mean over directions, and the single index and the reflectance follow from the mean electronic permittivity. The principal indices are listed lowest first, and the birefringence is their spread.", "Tensors have x along a and y in the plane of a and b, and a Born tensor is that of the atom at its site's listed position, with a row for each direction of the field. An element's sites are numbered in the structure's order.", "The listed frequencies are harmonic, at Γ and transverse, with each degenerate set given once, and a negative one is imaginary. Stability away from Γ wasn't calculated.", "The remaining notes are on the crystal's structure and ground state.", "r²SCAN can make the volume of a compound of divalent Eu 5% too small.", "r²SCAN puts europium's filled 4f states too high, so the real gap may be much wider than r²SCAN's.", "r²SCAN can choose the wrong magnetic order, or give one to a crystal that really has none."], "caution": "Some of these results are doubtful; see the notes after them.", "structure": {"cell": {"a": 6.009, "c": 9.809}, "sites": [["Eu", "2b", "1/3", "2/3", 0], ["Y", "2b", "1/3", "2/3", 0.3672], ["Si", "2a", 0, 0, 0.4431], ["Si", "6c", 0.1736, 0.8264, 0.6764], ["N", "2a", 0, 0, 0.2526], ["N", "6c", 0.1527, 0.8473, 0.5037], ["N", "6c", 0.4886, 0.5114, 0.7276]], "relaxed_in": "r²SCAN", "starting_structure": "a calculated one from the Materials Project"}, "values": {"static_permittivity": null, "electronic_permittivity": 4.79, "ionic_permittivity": null, "refractive_index": 2.19, "principal_refractive_indices": [2.189, 2.189, 2.19], "birefringence": 0.002, "reflectance_below_the_gap": 0.139, "electronic_polarisability_Å3_per_formula_unit": 20.4, "static_permittivity_tensor": null, "electronic_permittivity_tensor": [[4.79, 0, 0], [0, 4.79, 0], [0, 0, 4.8]], "born_charges_e": [{"site": "Eu", "mean": 2.62, "tensor": [[2.63, 0, 0], [0, 2.63, 0], [0, 0, 2.61]]}, {"site": "Y", "mean": 4.02, "tensor": [[3.91, 0, 0], [0, 3.91, 0], [0, 0, 4.22]]}, {"site": "Si1", "mean": 3.3, "tensor": [[3.23, 0, 0], [0, 3.23, 0], [0, 0, 3.44]]}, {"site": "Si2", "mean": 3.2, "tensor": [[3.31, -0.06, 0.22], [-0.06, 3.25, -0.13], [0.26, -0.15, 3.04]]}, {"site": "N1", "mean": -2.64, "tensor": [[-2.51, 0, 0], [0, -2.51, 0], [0, 0, -2.9]]}, {"site": "N2", "mean": -2.85, "tensor": [[-2.95, 0.39, -0.15], [0.39, -2.5, 0.08], [-0.02, 0.01, -3.09]]}, {"site": "N3", "mean": -2.79, "tensor": [[-2.91, -0.12, -0.35], [-0.12, -3.05, 0.2], [-0.29, 0.17, -2.4]]}], "infrared_active_frequencies_cm-1": [74, 85, 186, 220, 240, 333, 394, 433, 443, 503, 572, 577, 600, 680, 753, 798, 805, 815, 920, 970, 1000], "permittivity_that_each_adds": null, "other_optical_frequencies_cm-1": [-92, 29, 58, 81, 132, 173, 212, 250, 288, 291, 337, 338, 385, 426, 451, 516, 522, 544, 637, 711, 763, 810, 814, 877, 878, 889, 908, 968, 1057], "highest_polar_longitudinal_frequency_cm-1": 1072}, "ground_state": {"method": "r²SCAN", "program": "dft", "energy_above_hull_meV_per_atom": 6, "magnetic_order": "ferromagnetic", "kind_of_order_is_decided_in_this_method": false}, "notes_on_the_results": {"notes": ["The static permittivity is too unsure to count as a result. A vibration at Γ is imaginary, at 92i cm⁻¹, so in r²SCAN the crystal would distort, unless zero-point motion or heat holds it. The ions' response holds only at a minimum. Moving the atoms along the vibration at 92i cm⁻¹ would lower the space group to P31c. As calculated, the static permittivity would be 18.8 in the plane of a and b and 16.0 along c, with a mean of 17.9.", "The lowest optical vibration's kinetic energy is 87% N and 13% Si, and the highest one's 77% N and 23% Si.", "By site, the lowest vibration's kinetic energy is 79% N2 and 13% Si2.", "Where the gap without exact exchange is narrow or closed, as it is here, HSE06's electronic permittivity can be far off.", "For comparison, the crystal was relaxed again and calculated wholly in PBEsol, with a U of 8.8 eV on Eu. Its volume there is 0.2% smaller. Its gap on the k-mesh is then 2.60 eV. That gives a mean electronic permittivity of 5.40 and no firm static one, with the lowest vibration at 99i cm⁻¹. That relaxation, and any run in PBEsol with phonons or Berry phases, count in this record's times, but not in its values.", "The remaining notes are on the crystal's structure and ground state.", "The magnetic order is undecided, since the lowest states are too close to rank with confidence.", "The gap depends on the order: in r²SCAN and on the same k-points, another state, with opposed spins and no net moment, has a gap that is 0.07 eV wider."]}, "run_times": {"this_property": ["r²SCAN finite-difference Γ-point phonons with their ground state (26 atoms, 100 k-points, spin-polarised): 11 min on 16 vCPUs (Intel Xeon).", "r²SCAN single point with Berry-phase polarisation, 21 runs (26 atoms, 144 k-points, spin-polarised): 27 to 94 s each on 16 vCPUs, summing to 18 min.", "HSE06 single point (26 atoms, 48 k-points, spin-polarised): 2.7 min on 16 vCPUs (Intel Xeon).", "HSE06 DFPT permittivity and Born charges with their ground state (26 atoms, 48 k-points, further k-points of its own for the field's response, spin-polarised): 13 min on 32 vCPUs (Intel Xeon).", "PBEsol+U single point, 2 runs (26 atoms, spin-polarised): 20 s (48 k-points) and 43 s (144 k-points) on 4 vCPUs (AMD EPYC).", "PBEsol+U relaxation (26 atoms, 48 k-points, spin-polarised, 6 steps): 15 s on 16 vCPUs (AMD EPYC).", "PBEsol+U single point with band energies, 2 runs (26 atoms, 144 k-points, spin-polarised): 21 s (bands at 18 k-points) and 26 s (bands at 48 k-points) on 16 vCPUs (AMD EPYC).", "PBEsol+U DFPT Γ-point phonons, permittivity and Born charges with their ground state (26 atoms, 75 k-points, further k-points of its own for the field's response, spin-polarised): 6.2 min on 16 vCPUs (Intel Xeon).", "Together these used 18 vCPU-hours."]}}